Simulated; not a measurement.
{"material": "amorphous SiO₂/largely crystalline HfO₂ with an oxide layer of 50% Ce and 50% Sr", "family": "dipole layers between amorphous silica and largely crystalline hafnia", "design": {"dopant": "Sr", "codopant": "Ce", "share": 50}, "added_cations_1e14_per_cm2": {"Ce": 3.63, "Sr": 3.63}, "method": "Learned potentials made this structure. NEP89 quenched the two films, and PET-MAD relaxed them, and then, with every mass set to 25 u, melted the middle of the stack at 5000 K, held it at 3200 K for 4.5 ps, cooled it to 1400 K in 9 ps and then to 100 K, and relaxed it. r²SCAN at 500 eV (PAW, Γ point, dipole correction) then relaxed it for up to 12 steps, towards 0.12 eV/Å. Atoms tagged 0 stayed where the potentials put them, and those tagged 2 moved as one body. The undoped stacks' and crystalline oxides' values were calculated beforehand in the DFT code, with the same PAW files. A threshold shift is the vacuum step of a blank, which is the same stack with a layer of HfO₂, less this stack's.", "check_against_measurements": "This method missed its check: for six elements, differences between mean shifts were 0.32 V off, where 0.25 was allowed and predicting no change gives 0.44. That supports a large change's direction, and not its size. The other quantities are unchecked. No measured shift was compared for Ce. Measured with Sr alone, in other stacks: the most negative of five caps of unknown dose (Kirsch et al., Applied Physics Letters, 2008), whose shifts were 0.25 to 0.6 V in size (Sivasubramani et al., VLSI Symposium 2007).", "limits": "There is no silicon channel, gate metal or fixed charge, and the layer was put at the interface by hand. The potentials have no explicit long-range electrostatics. PET-MAD's energies favour large dipoles more than r²SCAN's do, so it probably exaggerates differences between layers. The slab's free faces can set its gap. The melt's height is fixed by an assumed volume for each oxide, which the added thickness mostly repeats.", "note": "This is one small glass. Its step scatters from glass to glass by 0.6 to 1.2 V, depending on the layer, so only the mean of many is a prediction. A state's shares are as the DFT code divides it among the atoms, and another division would give other shares.", "zero_of_the_shifts": "The blank only adds HfO₂ to HfO₂, which should shift nothing, yet its vacuum step lies 0.26 ± 0.05 V from that of the stack with no layer, for an unknown cause. So the zero of these shifts is unsure by about that much, and those from the blank were mostly more negative than the measured ones.", "threshold_shift_of_all_cells_V": {"mean": -0.709, "standard_error": 0.071, "cells": 123, "mean_from_the_stack_with_no_layer": -0.44}, "r2SCAN": {"vacuum_step_hafnia_less_silica_eV": -0.282, "slab_gap_eV": 0.954, "highest_filled_state_shares": {"O": 0.94, "Si": 0.05, "Hf": 0.0, "Sr": 0.01, "Ce": 0.0}, "lowest_empty_state_shares": {"O": 0.03, "Si": 0.0, "Hf": 0.0, "Sr": 0.0, "Ce": 0.97}, "threshold_shift_V": -0.693, "largest_force_left_eV_per_angstrom": 0.113, "dopants": {"Ce": {"effective_coordination_number": 4.18, "oxygen_bond_angstrom": 2.146, "share_of_its_oxygens_on_Si": 0.53, "share_of_its_oxygens_on_Hf": 0.53}, "Sr": {"effective_coordination_number": 5.34, "oxygen_bond_angstrom": 2.506, "share_of_its_oxygens_on_Si": 0.4, "share_of_its_oxygens_on_Hf": 0.7}}, "Si_O_Si_bridges": 39, "oxygens_on_one_Si": 18, "O_O_bonds": 0}, "structure_from_the_learned_potentials": {"cell_angstrom": [10.5, 10.5, 29.0], "elements": "O O O O O O Si O Si Si Si O O O O O Si Si Si O O O O O O Si Si Si O O O Si O O O O Si O O O O Si O O O O Si Si O O Si Si O O Si O O O O O Si Si Si Si O O O Si O O O Si O O Hf O O Hf O Hf O O O Hf O Hf O O O O Hf O Hf Hf Hf Hf O O O O O O Hf O O O Hf O Hf O O O O Hf O O Hf Hf O O O Hf O O Hf O Hf O O O Hf Hf O O O Hf Hf O O O O Hf O O O Sr O Sr Ce O O O O Ce Ce Sr O O Ce Sr O O O O", "tags": "10111001101101000101001001100010000101111001000010001111001111100101010121112212222122111221211121121122211112112222121221122112211122122111222111111111111111111111", "positions_angstrom": [[8.04, 2.778, 9.527], [5.072, 6.774, 6.321], [5.475, 6.167, 9.898], [6.471, 7.334, 13.403], [0.394, 9.389, 14.32], [7.881, 7.636, 5.984], [1.552, 8.604, 6.326], [7.545, 7.498, 10.841], [3.978, 5.652, 9.69], [4.148, 9.952, 6.159], [8.237, 0.246, 11.61], [3.158, 6.818, 10.484], [2.979, 3.093, 6.228], [4.091, 1.683, 12.606], [3.766, 5.393, 8.051], [9.77, 1.144, 8.416], [4.413, 2.364, 6.46], [7.599, 7.945, 12.429], [8.202, 1.289, 8.82], [1.9, 0.332, 11.924], [1.189, 4.68, 7.81], [5.832, 3.13, 6.152], [1.266, 5.497, 11.861], [2.469, 7.542, 7.191], [9.342, 5.638, 5.263], [1.636, 6.845, 11.054], [10.078, 8.024, 14.476], [9.357, 4.074, 5.71], [6.7, 7.83, 8.176], [0.802, 9.751, 7.19], [0.822, 6.791, 9.644], [0.252, 5.694, 8.671], [4.373, 0.968, 5.612], [9.897, 6.681, 7.671], [2.63, 5.498, 5.728], [7.783, 5.496, 9.2], [3.447, 0.871, 8.613], [0.634, 2.939, 12.026], [0.799, 9.856, 9.737], [7.939, 1.631, 12.258], [4.733, 4.422, 13.928], [7.42, 2.819, 6.432], [1.883, 1.278, 8.43], [4.232, 9.519, 12.225], [0.444, 3.66, 5.622], [4.423, 2.023, 8.048], [1.805, 4.212, 6.353], [0.62, 0.262, 8.429], [7.388, 9.555, 12.37], [3.784, 10.035, 7.752], [9.432, 7.019, 6.131], [6.34, 7.835, 6.598], [9.026, 7.563, 13.22], [10.073, 4.49, 9.571], [6.89, 6.814, 9.515], [0.501, 6.639, 14.5], [8.34, 2.939, 5.024], [7.462, 1.465, 7.365], [5.361, 5.351, 16.371], [3.724, 0.72, 10.172], [3.57, 0.417, 11.797], [4.281, 5.373, 15.1], [3.792, 1.648, 17.135], [3.541, 6.37, 6.776], [8.438, 3.956, 7.108], [7.844, 0.2, 9.945], [2.795, 9.296, 5.454], [8.474, 4.261, 10.018], [5.598, 9.187, 6.034], [9.247, 8.094, 15.895], [0.24, 7.899, 5.587], [0.784, 9.779, 11.371], [7.72, 3.105, 21.958], [5.246, 1.552, 16.459], [2.243, 6.53, 19.888], [8.953, 8.35, 20.217], [7.72, 10.106, 21.959], [3.882, 1.351, 22.455], [10.402, 1.26, 16.663], [1.216, 6.6, 23.55], [7.764, 1.353, 23.916], [10.248, 6.602, 22.157], [10.248, 3.102, 22.159], [10.232, 1.308, 18.737], [2.511, 4.851, 23.927], [1.217, 3.1, 23.551], [8.908, 3.204, 18.029], [1.174, 1.321, 20.198], [1.23, 8.253, 11.746], [7.764, 4.853, 23.914], [6.471, 3.1, 23.545], [3.254, 0.335, 17.973], [9.134, 4.851, 22.443], [9.897, 8.265, 17.953], [2.337, 3.031, 19.893], [7.55, 9.912, 19.834], [0.07, 1.351, 23.971], [8.846, 1.186, 20.233], [3.266, 9.758, 15.08], [5.324, 1.35, 23.976], [3.676, 1.388, 20.39], [6.458, 0.709, 18.749], [1.217, 10.1, 23.551], [0.07, 4.852, 23.973], [2.47, 6.604, 21.969], [7.869, 1.695, 15.677], [10.177, 4.817, 18.817], [8.786, 4.969, 20.295], [6.883, 0.364, 16.785], [10.246, 10.1, 22.16], [1.162, 4.764, 20.226], [0.698, 9.921, 18.626], [4.995, 10.101, 22.164], [6.471, 6.6, 23.544], [2.511, 1.354, 23.928], [5.324, 8.35, 23.976], [2.496, 10.284, 19.789], [9.134, 1.351, 22.443], [2.99, 6.247, 18.0], [2.469, 3.105, 21.968], [7.721, 6.605, 21.958], [7.496, 6.681, 19.819], [2.911, 4.736, 15.778], [2.512, 8.353, 23.925], [3.883, 8.35, 22.454], [2.642, 1.788, 16.021], [4.478, 4.941, 18.145], [5.324, 4.85, 23.976], [7.763, 8.352, 23.913], [6.264, 9.281, 15.784], [1.605, 6.244, 16.188], [9.371, 2.982, 16.035], [0.07, 8.35, 23.973], [4.995, 3.101, 22.164], [6.162, 5.277, 19.104], [6.471, 10.1, 23.545], [9.134, 8.351, 22.443], [8.537, 6.668, 18.104], [8.56, 9.928, 17.996], [3.795, 6.911, 14.87], [4.995, 6.6, 22.162], [3.882, 4.85, 22.455], [2.469, 10.107, 21.969], [3.668, 4.846, 20.188], [0.27, 3.417, 14.607], [6.453, 2.721, 13.683], [3.506, 4.233, 10.301], [7.048, 2.974, 19.673], [9.921, 4.713, 13.213], [1.174, 8.124, 16.804], [0.13, 5.144, 16.849], [0.48, 6.859, 19.038], [8.37, 4.374, 14.798], [1.519, 10.271, 16.038], [1.664, 3.231, 10.487], [7.438, 6.532, 15.77], [0.844, 3.057, 18.514], [3.122, 8.374, 20.225], [4.848, 8.786, 14.154], [2.63, 2.974, 13.997], [6.373, 8.313, 19.73], [3.793, 3.001, 18.179], [9.791, 10.22, 11.744], [8.42, 4.493, 11.609]]}, "structure_after_r2SCAN": {"cell_angstrom": [10.5, 10.5, 29.0], "elements": "O O O O O O Si O Si Si Si O O O O O Si Si Si O O O O O O Si Si Si O O O Si O O O O Si O O O O Si O O O O Si Si O O Si Si O O Si O O O O O Si Si Si Si O O O Si O O O Si O O Hf O O Hf O Hf O O O Hf O Hf O O O O Hf O Hf Hf Hf Hf O O O O O O Hf O O O Hf O Hf O O O O Hf O O Hf Hf O O O Hf O O Hf O Hf O O O Hf Hf O O O Hf Hf O O O O Hf O O O Sr O Sr Ce O O O O Ce Ce Sr O O Ce Sr O O O O", "tags": "10111001101101000101001001100010000101111001000010001111001111100101010121112212222122111221211121121122211112112222121221122112211122122111222111111111111111111111", "positions_angstrom": [[8.016, 2.783, 9.481], [5.072, 6.774, 6.321], [5.479, 6.105, 9.882], [6.17, 7.276, 13.195], [0.066, 9.13, 14.181], [7.881, 7.636, 5.984], [1.552, 8.604, 6.326], [7.478, 7.518, 10.752], [3.99, 5.608, 9.686], [4.148, 9.952, 6.159], [8.214, 0.202, 11.596], [3.17, 6.729, 10.534], [2.979, 3.093, 6.228], [4.069, 1.477, 12.624], [3.766, 5.393, 8.051], [9.77, 1.144, 8.416], [4.413, 2.364, 6.46], [7.373, 7.916, 12.335], [8.202, 1.289, 8.82], [1.862, 0.218, 11.954], [1.189, 4.68, 7.81], [5.832, 3.13, 6.152], [1.234, 5.353, 11.752], [2.469, 7.542, 7.191], [9.342, 5.638, 5.263], [1.631, 6.761, 11.052], [9.754, 7.768, 14.349], [9.357, 4.074, 5.71], [6.7, 7.83, 8.176], [0.802, 9.751, 7.19], [0.878, 6.77, 9.614], [0.252, 5.694, 8.671], [4.373, 0.968, 5.612], [9.897, 6.681, 7.671], [2.63, 5.498, 5.728], [7.753, 5.504, 9.078], [3.447, 0.871, 8.613], [0.528, 2.79, 11.84], [0.808, 9.838, 9.727], [7.978, 1.608, 12.24], [4.319, 4.179, 13.737], [7.42, 2.819, 6.432], [1.883, 1.278, 8.43], [4.151, 9.334, 12.068], [0.444, 3.66, 5.622], [4.423, 2.023, 8.048], [1.805, 4.212, 6.353], [0.62, 0.262, 8.429], [7.31, 9.537, 12.322], [3.784, 10.035, 7.752], [9.432, 7.019, 6.131], [6.34, 7.835, 6.598], [8.738, 7.373, 13.094], [10.03, 4.515, 9.558], [6.859, 6.797, 9.463], [0.157, 6.371, 14.331], [8.34, 2.939, 5.024], [7.462, 1.465, 7.365], [4.97, 5.155, 16.165], [3.692, 0.695, 10.166], [3.526, 0.266, 11.756], [3.851, 5.074, 14.944], [3.37, 1.314, 16.988], [3.541, 6.37, 6.776], [8.438, 3.956, 7.108], [7.824, 0.197, 9.928], [2.795, 9.296, 5.454], [8.408, 4.28, 9.924], [5.598, 9.187, 6.034], [8.874, 7.838, 15.73], [0.24, 7.899, 5.587], [0.741, 9.692, 11.357], [7.164, 2.786, 21.723], [4.79, 1.24, 16.239], [1.77, 6.211, 19.67], [8.447, 8.041, 19.96], [7.163, 9.788, 21.724], [3.325, 1.033, 22.22], [9.939, 0.928, 16.455], [0.66, 6.282, 23.315], [7.208, 1.035, 23.68], [9.692, 6.284, 21.921], [9.691, 2.784, 21.923], [9.724, 0.984, 18.538], [1.955, 4.532, 23.691], [0.66, 2.782, 23.316], [8.426, 2.913, 17.78], [0.662, 1.003, 19.968], [1.186, 8.156, 11.735], [7.207, 4.534, 23.678], [5.915, 2.781, 23.31], [2.843, -0.032, 17.778], [8.577, 4.533, 22.208], [9.434, 7.964, 17.78], [1.826, 2.72, 19.662], [7.026, 9.597, 19.604], [-0.486, 1.032, 23.736], [8.321, 0.883, 20.007], [2.878, 9.567, 14.801], [4.768, 1.031, 23.741], [3.15, 1.068, 20.16], [5.973, 0.413, 18.513], [0.661, 9.781, 23.316], [-0.487, 4.534, 23.737], [1.914, 6.286, 21.734], [7.427, 1.451, 15.46], [9.686, 4.527, 18.578], [8.271, 4.656, 20.049], [6.46, 0.09, 16.567], [9.69, 9.782, 21.924], [0.655, 4.456, 19.98], [0.229, 9.611, 18.403], [4.438, 9.782, 21.928], [5.914, 6.281, 23.309], [1.955, 1.036, 23.692], [4.767, 8.031, 23.741], [1.998, 9.963, 19.584], [8.578, 1.033, 22.208], [2.569, 6.0, 17.792], [1.912, 2.787, 21.733], [7.165, 6.286, 21.723], [6.994, 6.36, 19.574], [2.58, 4.347, 15.723], [1.955, 8.035, 23.69], [3.327, 8.032, 22.218], [2.167, 1.472, 15.929], [3.994, 4.624, 17.902], [4.767, 4.532, 23.741], [7.207, 8.034, 23.678], [5.856, 8.985, 15.613], [1.268, 5.957, 16.039], [8.982, 2.646, 15.84], [-0.487, 8.031, 23.738], [4.438, 2.782, 21.928], [5.66, 4.97, 18.868], [5.914, 9.781, 23.31], [8.578, 8.032, 22.208], [8.08, 6.339, 17.87], [8.095, 9.656, 17.783], [3.208, 6.565, 14.715], [4.439, 6.281, 21.926], [3.325, 4.532, 22.22], [1.912, 9.788, 21.734], [3.154, 4.535, 19.933], [-0.064, 3.061, 14.413], [6.165, 2.534, 13.474], [3.539, 4.155, 10.252], [6.557, 2.674, 19.432], [9.664, 4.472, 13.138], [0.772, 7.813, 16.626], [-0.241, 4.841, 16.626], [0.015, 6.561, 18.824], [8.069, 4.13, 14.582], [1.115, 9.961, 15.926], [1.622, 3.351, 10.447], [7.063, 6.272, 15.547], [0.343, 2.734, 18.282], [2.626, 8.056, 20.018], [4.4, 8.462, 14.04], [2.336, 2.556, 13.904], [5.872, 7.994, 19.463], [3.375, 2.658, 18.008], [9.747, 10.126, 11.701], [8.236, 4.51, 11.494]]}, "run_times": ["melt and quench of 2 cells with the learned potential PET-MAD, 64 runs (164 atoms): 2,319 to 6,924 s each on 4 vCPUs (AMD EPYC, Intel Xeon).", "r²SCAN relaxation, 128 runs (164 atoms): 512 to 8,379 s each on 16 vCPUs (AMD EPYC, Intel Xeon).", "HSE06 single point, 4 runs (164 atoms): 915 to 1,430 s each on 16 vCPUs (Intel Xeon)."]}